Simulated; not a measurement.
{"formula": "PtSe2", "space_group": "R-3m", "property": "phonon spectrum", "method": {"name": "harmonic phonons by finite displacements in r²SCAN+rVV10", "program": "The DFT code for the forces and phonopy 4.13 for the interpolation, with our own scripts for the force constants and sums", "known_error": "In our tests of r²SCAN on insulators without moments, the highest optical frequency at Γ, without any longitudinal shift, was typically 1.3% from the measured one (91 crystals) and the entropy at 298 K 1.2% (62), with nine in ten within about 6 and 4%, but one soft polar mode was 30% too low."}, "notes": ["The force constants are from frozen waves at 8 distinct wavevectors, on a superlattice that is at least 14 Å across.", "The LO–TO splitting is from Born charges and ε∞ found by perturbation theory with r²SCAN.", "The sums over the modes are given whether or not the crystal survives to each temperature, and leave out anharmonicity and thermal expansion.", "An instability between the calculated wavevectors could be missed, as could a weak one to a uniform strain.", "The Debye temperature is that of a Debye spectrum with the same mean frequency, and can lie far from the usual one, which rests on the sound waves.", "Wavevectors q are in the reciprocal axes of the conventional cell.", "The values leave out spin–orbit coupling."], "caution": "Some of these results are doubtful; see the notes after them.", "structure": {"cell": {"a": 3.692, "c": 17.276}, "sites": [["Pt", "3a", 0, 0, 0], ["Se", "6c", 0, 0, 0.2568]], "relaxed_in": "r²SCAN+rVV10", "starting_structure": "a calculated one from the Open Quantum Materials Database"}, "values": {"has_imaginary_modes": false, "highest_frequency_cm-1": 234, "optical_frequencies_at_gamma_cm-1": [178, 178, 210, 222, 222, 230], "frequencies_at_zone_boundary_cm-1": {"q = (0, 0, 3/2)": [18, 18, 38, 178, 178, 207, 222, 222, 234], "q = (0, 1/2, 1)": [81, 104, 166, 169, 169, 210, 211, 217, 223], "q = (1/2, 0, 1/2)": [90, 101, 164, 170, 172, 206, 209, 213, 228]}, "dispersion_cm-1": {"(ζ, 0, 0)": {"ζ = 0": [0, 0, 0, 178, 178, 210, 222, 229, 230], "ζ = 3/8*": [75, 89, 142, 176, 183, 207, 213, 214, 224], "ζ = 3/4": [45, 65, 100, 183, 200, 205, 215, 216, 221], "ζ = 9/8*": [29, 33, 55, 180, 186, 207, 219, 224, 228], "ζ = 3/2": [81, 104, 166, 169, 169, 210, 211, 217, 223]}, "(ζ, ζ, 0)": {"ζ = 0": [0, 0, 0, 178, 178, 210, 222, 229, 230], "ζ = 1/6*": [48, 79, 111, 190, 191, 209, 212, 212, 222], "ζ = 1/4": [76, 117, 145, 178, 191, 204, 205, 214, 215], "ζ = 1/3*": [86, 143, 144, 178, 179, 204, 210, 211, 213], "ζ = 1/2": [81, 104, 166, 169, 169, 210, 211, 217, 223]}, "(0, 0, ζ)": {"ζ = 0": [0, 0, 0, 178, 178, 210, 222, 222, 230], "ζ = 3/8*": [6, 6, 16, 178, 178, 209, 222, 222, 231], "ζ = 3/4*": [12, 12, 28, 178, 178, 208, 222, 222, 233], "ζ = 9/8*": [16, 16, 35, 178, 178, 207, 222, 222, 234], "ζ = 3/2": [18, 18, 38, 178, 178, 207, 222, 222, 234]}}, "density_of_states": {"bin_width_cm-1": 20, "percent_of_modes": [1, 3, 4, 6, 6, 5, 4, 4, 8, 15, 36, 9]}, "mean_frequency_cm-1": 166, "mean_frequency_by_element_cm-1": {"Pt": 147, "Se": 176}, "debye_temperature_of_the_mean_frequency_K": 319, "widest_gap_cm-1": 0, "zero_point_energy_meV_per_atom": 30.9, "vibrational_free_energy_meV_per_atom": {"50 K": 30, "100 K": 26, "200 K": 7, "298 K": -23, "600 K": -158, "1000 K": -396}, "vibrational_entropy_J_per_K_mol_atoms": {"50 K": 3.8, "100 K": 11.4, "200 K": 24.7, "298 K": 33.8, "600 K": 50.7, "1000 K": 63.3}, "isochoric_heat_capacity_J_per_K_mol_atoms": {"50 K": 6.6, "100 K": 15.6, "200 K": 21.9, "298 K": 23.5, "600 K": 24.6, "1000 K": 24.8}, "isochoric_specific_heat_at_298_K_J_per_g_K": 0.2, "mean_on_site_force_constant_N_per_m": {"Pt": 302, "Se": 156}, "rms_displacement_along_one_axis_at_298_K_Å": null, "rms_displacement_along_one_axis_at_0_K_Å": null, "rms_displacement_by_axis_at_298_K_Å": null}, "ground_state": {"method": "r²SCAN+rVV10", "program": "dft", "energy_above_hull_meV_per_atom": 10, "magnetic_order": "none"}, "notes_on_the_results": {"notes": ["No mode is imaginary at the wavevectors that were calculated. Between them the interpolation dips to 6i cm⁻¹ in a few modes, which is probably its own error.", "The optical frequencies at Γ are without the shift of the longitudinal modes, which takes none above the highest.", "The zone's boundary is listed only where a wave doubles the cell. The softest mode there has 56% of its kinetic energy on Pt and 44% on Se, and moves the atoms mostly perpendicular to c.", "The spectrum has no gap wider than 6 cm⁻¹.", "The displacements are unsettled and may be far off, and the sums at 50 to 200 K are less sure than the rest, since they rest on the longest waves, which the interpolation makes too soft.", "The dispersion's lines are in the reciprocal axes of the conventional cell, and run from Γ up to the wave that doubles the primitive cell. A point with * is interpolated, which is least sure for the lowest branches, and can make a real mode imaginary. At ζ = 0 the longitudinal modes have their shift for that direction. Here the interpolation may well make the lowest modes too soft.", "The remaining notes are on the crystal's structure and ground state.", "The crystal lies 10 meV per atom above another structure of this formula, a measured one (COD 1539198) in space group P-3m1.", "In r²SCAN+rVV10, a gap as narrow as this crystal's is often half the real one, or less."]}, "run_times": {"this_property": ["r²SCAN+rVV10 single point, 5 runs (3 atoms, 864 k-points): 10 to 33 s each on 4 vCPUs (AMD EPYC), summing to 2.3 min.", "r²SCAN+rVV10 single point, 23 runs: from 15 s (6 atoms, 432 k-points) to 36 s (12 atoms, 216 k-points) on 16 vCPUs (AMD EPYC), summing to 9.2 min.", "r²SCAN DFPT permittivity and Born charges with their ground state (3 atoms, 338 k-points, 1,728-point k-mesh for the density and further k-points of its own for the field's response): 81 s on 4 vCPUs (AMD EPYC).", "phonopy, phonon spectrum and thermal properties from given force constants (3 atoms): 2 s on 4 vCPUs (AMD EPYC).", "phonopy, phonon density of states from given force constants (3 atoms): 2 s on 4 vCPUs (AMD EPYC).", "phonopy, phonon dispersion from given force constants (3 atoms): 2 s on 4 vCPUs (AMD EPYC).", "Together these used 2.7 vCPU-hours."]}}